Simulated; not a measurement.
{"formula": "Mg2AgGa", "space_group": "P4/mmm", "property": "orbital make-up of the electronic states", "method": {"name": "r²SCAN, with Löwdin's projections of the states", "program": "our DFT code", "known_error": "In our tests on 61 crystals, our DFT code and VASP agreed within 0.05 eV on a centre and 1 point on a share nine times in ten, but another choice of orbitals often changes a share by 10 to 60% of itself, and typically moves a centre by 0.1 eV, or by 0.3 for an early metal's d and 0.7 for a metal's p."}, "notes": ["Our DFT code projects the states on free atoms' orbitals, made orthogonal by Löwdin's method, and our own script averages over energy, so counts and shares are approximate.", "A shell's centre is the mean energy of the middle 80% of its filled states, over all its element's atoms, and its marks are the means around their 10% and 90% points. Its count includes its share of the bonds, so a formally empty shell has one too.", "Energies are from the Fermi level, and states are counted down to −12 eV, or −17 for Ga 4s and Ga 4p. A shell may have gaps between its marks, so its centre is a mean and needn't be a level. Weight in a distant band can pull a mark far out, and the centre too.", "Densities of states are of both spins, and are converged to about 5%, except beside narrow peaks and in dips. Those at the Fermi level are averaged over about 0.1 eV, so beside a steep edge they take in its tail."], "caution": "Some of these results are doubtful; see the notes after them.", "values": {"filled_shells": {"Ag 4d": {"electrons_per_atom": 9.9, "centre_eV": -5.51, "lower_mark_eV": -6.0, "upper_mark_eV": -4.8}, "Ga 4s": {"electrons_per_atom": 1.6, "centre_eV": -6.2, "lower_mark_eV": -8.7, "upper_mark_eV": -1.8}, "Ga 4p": {"electrons_per_atom": 3.2, "centre_eV": -2.88, "lower_mark_eV": -6.3, "upper_mark_eV": -0.6}}, "states_at_the_fermi_level_per_eV_per_atom": 0.31, "mean_states_per_eV_per_atom_in_ranges_from_the_fermi_level": {"−1.5 to 0 eV": 0.3, "−0.3 to 0 eV": 0.3, "0 to 0.3 eV": 0.3, "0 to 1.5 eV": 0.28}, "shares_at_the_fermi_level_percent": {"Ga 4p": 40, "Ga 4s": 9, "Ag 4d": 3, "the rest": 48}, "states_at_the_fermi_level_per_eV_per_atom_of_its_element": {"Ag 4d": 0.033, "Ga 4s": 0.12, "Ga 4p": 0.48}}, "structure": {"cell": {"a": 4.71, "c": 3.288}, "sites": [["Mg", "2e", 0, 0.5, 0.5], ["Ag", "1a", 0, 0, 0], ["Ga", "1c", 0.5, 0.5, 0]], "relaxed_in": "r²SCAN", "starting_structure": "a calculated one from the Alexandria database"}, "ground_state": {"method": "r²SCAN", "program": "our DFT code", "energy_above_hull_meV_per_atom": 29, "magnetic_order": "none"}, "notes_on_the_results": {"notes": ["Within 1.5 eV of the Fermi level the density of states, per eV and atom and averaged over about 0.1 eV, is highest (0.34) at the lower end of that range. Within 1.5 eV of the Fermi level it is lowest (0.23) at +1.35 eV.", "The rest of the states lies in shells that aren't named, such as most elements' outer s, or in no orbital, as between the atoms. At the Fermi level it is so large that the named shells are a poor description. Most metals' empty p shells aren't projected on, so their neighbours' counts and shares take in part of that weight."]}, "run_times": {"this_property": ["Our DFT code, r²SCAN single point with density of states (4 atoms, 704 k-points, 3,920-point k-mesh for the density of states): 11 s on 4 vCPUs (AMD EPYC)."]}}